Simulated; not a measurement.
{"formula": "C12H16FeN6O2S2", "space_group": "P-1", "property": "relaxed structure and formation energy", "method": {"name": "r²SCAN+rVV10", "program": "dft", "known_error": "On molecular and organic crystals with hydrogen in our tests, none with a Hubbard U, it put 14 formation energies 0.1 eV per atom below their measured enthalpies, and made volumes 5% too small, on average. Its competing phases and elements may have used any of our builds. Put on one zero, their energies agreed within 0.13 meV per atom in nine of ten, but about one magnetic run in fifty ended in another state."}, "notes": ["The hull is built from a list of measured and predicted phases of these elements, in the same method. Most of those were relaxed by a learned potential and then loosely by DFT, which in a few left the potential's cell as it was.", "In our tests the cohesive energies of 22 transition metals missed by 0.4 eV per atom on average, and a compound carries its elements' errors in proportion.", "The formation energy leaves out zero-point energy, which matters with so much hydrogen.", "The cohesive energy is relative to free atoms, and not to free molecules.", "An organic compound can lie far above the hull and still keep, since its bonds change only over high barriers.", "The groups are judged by their atoms' distances, and leave out bonds to metals.", "A label such as C1 counts that element's sites, in the structure's order.", "Our list of phases has no other structure of this formula, so none was compared."], "caution": "Some of these results are doubtful; see the notes after them.", "values": {"formation_energy_eV_per_atom": -0.172, "energy_above_hull_meV_per_atom": 209, "cohesive_energy_eV_per_atom": 4.67, "band_gap_eV": 1.17, "gap_is_direct": false, "least_direct_gap_eV": 1.19, "density_g_per_cm3": 1.7, "volume_Å3_per_atom": 9.9, "magnetic_order": "none", "kind_of_order_is_decided_in_this_method": false, "list_of_orders": [{"order": "spins opposed in all of the Fe–Fe pairs at 6.74 Å, none at 7.61 Å and none at 8.88 Å (3.4 μB on Fe)", "energy_meV_per_magnetic_atom": -1.2}, {"order": "spins opposed in none of the Fe–Fe pairs at 6.74 Å, all at 7.61 Å and none at 8.88 Å (3.4 μB on Fe)", "energy_meV_per_magnetic_atom": -0.7}, {"order": "spins opposed in none of the Fe–Fe pairs at 6.74 Å, none at 7.61 Å and all at 8.88 Å (3.4 μB on Fe)", "energy_meV_per_magnetic_atom": -0.2}, {"order": "parallel spins (3.4 μB on Fe)", "energy_meV_per_magnetic_atom": 0}], "covalent_groups_of_non_metals_per_formula_unit": {"C5H6N2": 2, "CNS": 2, "H2O": 2}, "dimensions_of_bonding": 0, "is_polar": false, "nearest_neighbours_Å": {"O–H": 0.98, "C–H": 1.08, "C–N": 1.17, "C–S": 1.63, "Fe–N": 1.9}, "neighbours": {"Fe": "4 N (2 at 1.90 and 2 at 1.94 Å) and 2 O at 1.99 Å [FeN₄O₂ octahedron]", "C1, C3 and C4": "1 H at 1.08 to 1.09 Å, 1 N at 1.34 to 1.35 Å and 1 C at 1.38 to 1.39 Å (N–C–C 121 to 122°)", "C2": "1 N at 1.17 Å and 1 S at 1.63 Å (N–C–S 180°)", "C5": "1 N at 1.34 Å and 2 C at 1.39 and 1.49 Å", "C6": "3 H at 1.09 Å and 1 C at 1.49 Å", "O": "2 H at 0.98 and 0.99 Å (106° apart) and 1 Fe at 1.99 Å", "N1": "1 C at 1.17 Å and 1 Fe at 1.90 Å (C–N–Fe 170°)", "N2": "2 C at 1.34 and 1.35 Å (117° apart) and 1 Fe at 1.94 Å", "N3": "2 C at 1.34 Å (117° apart)", "H1, H2, H3, H5, H6 and H8": "1 C at 1.08 to 1.09 Å", "H4": "1 O at 0.99 Å, facing 1 N at 1.77 Å (O–H···N 158°)", "H7": "1 O at 0.98 Å, facing 1 S at 2.21 Å (O–H···S 163°)", "S": "1 C at 1.63 Å"}, "lowest_mixture_of_other_formulas": [{"formula": "NH4CH2O2N", "space_group": "Ibam", "share_of_atoms": 0.282, "formation_energy_eV_per_atom": -0.731, "structure_is_from": "the Materials Project"}, {"formula": "C", "share_of_atoms": 0.263}, {"formula": "NH4FeS2", "space_group": "C2/m", "share_of_atoms": 0.205, "formation_energy_eV_per_atom": -0.474, "structure_is_from": "our own calculations"}, {"formula": "NH3", "space_group": "P2_13", "share_of_atoms": 0.154, "formation_energy_eV_per_atom": -0.365, "structure_is_from": "the Materials Project"}, {"formula": "C3H6N6", "space_group": "P2_1/c", "share_of_atoms": 0.096, "formation_energy_eV_per_atom": -0.23}], "energy_above_that_mixture_meV_per_atom": 209}, "measured": ["Measured at an unlisted temperature: a = 6.932 Å, b = 8.127 Å, c = 9.284 Å, α = 108.53°, β = 111.80° and γ = 99.19° (Dalton transactions, 2013; COD 7021735). The relaxed volume is 11.7% smaller. In the measured cell, the relaxed fractional coordinates put every atom but H within 0.29 Å of its measured place, and every H within 0.36 Å. A measured place of H is often rough, above all where it was found with X-rays, which hardly see H and put it too near the atom that it is bonded to. One Fe atom's 4 nearest N in the measured crystal lie at a mean of 2.17 Å, and in the relaxed one the same atoms lie at a mean of 1.92 Å. Either the calculation or the measurement may be at fault, since published coordinates are often much less sure than the cell.", "Measured: volume 11.20 Å³/atom (293 K, diffraction)."], "structure": {"cell": {"a": 6.74, "b": 7.611, "c": 9.047, "alpha": 108.07, "beta": 113.39, "gamma": 98.07}, "sites": [["Fe", "1a", 0, 0, 0], ["C", "2i", 0.0987, 0.294, 0.8804], ["C", "2i", 0.1258, 0.8177, 0.7097], ["C", "2i", 0.1893, 0.4789, 0.8988], ["C", "2i", 0.303, 0.3918, 0.1784], ["C", "2i", 0.4007, 0.5755, 0.1957], ["C", "2i", 0.4272, 0.2712, 0.6299], ["O", "2i", 0.2873, 0.9782, 0.1655], ["N", "2i", 0.0584, 0.8771, 0.8107], ["N", "2i", 0.1504, 0.2512, 0.0222], ["N", "2i", 0.3374, 0.6201, 0.0548], ["H", "2i", -0.0206, 0.1804, 0.7535], ["H", "2i", 0.1396, 0.5134, 0.7841], ["H", "2i", 0.2977, 0.1843, 0.6436], ["H", "2i", 0.3247, 0.8611, 0.1113], ["H", "2i", 0.3442, 0.358, 0.2927], ["H", "2i", 0.3452, 0.3348, 0.5382], ["H", "2i", 0.4307, 0.0844, 0.2343], ["H", "2i", 0.5059, 0.1722, 0.5736], ["S", "2i", 0.218, 0.7336, 0.5691]], "relaxed_in": "r²SCAN+rVV10", "before_relaxation": {"source": "a measured one from the Crystallography Open Database", "space_group": "P-1", "cell": {"a": 6.932, "b": 8.127, "c": 9.284, "alpha": 108.53, "beta": 111.8, "gamma": 99.19}, "sites": [["Fe", "1a", 0, 0, 0], ["C", "2i", 0.1053, 0.3139, 0.886], ["C", "2i", 0.1073, 0.8133, 0.6888], ["C", "2i", 0.19, 0.4882, 0.9044], ["C", "2i", 0.3105, 0.4028, 0.1702], ["C", "2i", 0.401, 0.5779, 0.1894], ["C", "2i", 0.4298, 0.2771, 0.6414], ["O", "2i", 0.3075, 0.9777, 0.1433], ["N", "2i", 0.0288, 0.8682, 0.7766], ["N", "2i", 0.1623, 0.2708, 0.0205], ["N", "2i", 0.3364, 0.6217, 0.0551], ["H", "2i", 0.0068, 0.2245, 0.7786], ["H", "2i", 0.1442, 0.5144, 0.8089], ["H", "2i", 0.3194, 0.2071, 0.6567], ["H", "2i", 0.3349, 0.8828, 0.1072], ["H", "2i", 0.3548, 0.3764, 0.2656], ["H", "2i", 0.3637, 0.3335, 0.5677], ["H", "2i", 0.4237, 0.0568, 0.216], ["H", "2i", 0.4979, 0.1979, 0.5916], ["S", "2i", 0.2171, 0.7345, 0.5645]]}}, "notes_on_the_results": {"notes": ["DFT reaches this structure both by itself and after a learned potential has taken the relaxation's first steps. No distortion of lower symmetry was looked for, except any that an order of spins or orbitals brings, so the crystal may be unstable against one.", "Its volume ends 12% smaller and its cell's b ends 6% shorter than in the measured structure from which it began. The calculation leaves out thermal and zero-point expansion.", "An atom of Fe has a shortest bond of 1.90 Å, against 2.11 in the starting structure. So it may have ended in a lower spin state than the real crystal's, and then the structure, moments and gap aren't the real one's.", "The strongest bonds, judged by their lengths, form separate FeC₁₂O₂N₆H₁₆S₂ groups, and the shortest contact between those is N–H at 1.77 Å. Between atoms other than H it is O–N at 2.72 Å.", "The formation energy is relative to ferromagnetic bcc Fe, graphite, O₂ molecules, N₂ molecules, H₂ molecules and orthorhombic S₈.", "This is the lowest state found from 14 collinear starts. The list's distances and energies, per Fe, are from rougher runs with fewer k-points, on one structure close to the final one. With the two compared states relaxed and with the full k-points, this state lies 17.7 meV per Fe below parallel spins. The list leaves out further states, from +0.8 up.", "Other spin states of Fe were relaxed from the one that is given, of a net 0 μB per Fe, with any net moment held. They kept its symmetry, so another distortion could lower them. The state of 2 μB lies 377 meV per Fe higher. The state of 4 μB lies 18 meV per Fe higher.", "The band gap is indirect, from Γ to the zone-boundary point k = (0.5, 0.5, −0.5). The least direct gap lies at the zone-boundary point k = (0.5, −0.5, 0). Here k is in the reciprocal axes of the conventional cell.", "In our tests on crystals of molecules, so narrow a gap in r²SCAN+rVV10 was typically 40 to 50% narrower than HSE06's."]}, "run_times": {"relaxation_and_ground_state": ["The learned potential PET-OMat, first guess at the structure, which DFT may not use (39 atoms): 30 s on 4 vCPUs (AMD EPYC).", "r²SCAN+rVV10 single point, 27 runs: from 7 s (39 atoms, 36 k-points, light settings) to 36 s (39 atoms, 112 k-points, spin-polarised) on 16 vCPUs, summing to 7.6 min.", "r²SCAN+rVV10 relaxation, 16 runs: from 16 s (39 atoms, 48 k-points, spin-polarised, 2 steps) to 84 s (39 atoms, 60 k-points, spin-polarised, 16 steps) on 16 vCPUs, summing to 12 min.", "r²SCAN+rVV10 single point with band energies, 2 runs (39 atoms, 36 k-points): 10 s (bands at 125 k-points) and 12 s (bands at 59 k-points) on 16 vCPUs (AMD EPYC).", "Together these used 5.3 vCPU-hours."]}}